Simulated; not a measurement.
{"formula": "La4IrO7", "space_group": "C2/m", "property": "a calculation that gave no result", "of": {"calculation": "the phonons' Boltzmann equation", "settings": {"functional": "r2SCAN", "temperature": 300, "grain": 100}}, "method": {"name": "the phonons' Boltzmann equation, for the crystal as relaxed in r²SCAN", "program": "dft"}, "notes": ["The remaining notes are on the crystal's structure and ground state.", "Without a U, r²SCAN can turn an insulating oxide or halide with moments into a metal.", "r²SCAN can give a metal moments that are too large, or that the real one lacks, and can choose the wrong order."], "caution": "The crystal's structure or ground state is in some doubt; see the notes after the results.", "structure": {"cell": {"a": 13.613, "b": 3.939, "c": 9.494, "beta": 132.93}, "sites": [["La", "4i", 0.2488, 0, 0.8387], ["La", "4i", 0.4156, 0, 0.6133], ["Ir", "2a", 0, 0, 0], ["O", "2b", 0, 0.5, 0], ["O", "4i", 0.0911, 0, 0.895], ["O", "4i", 0.2044, 0, 0.5563], ["O", "4i", 0.3736, 0, 0.3107]], "relaxed_in": "r²SCAN", "starting_structure": "a calculated one from the Alexandria database"}, "ground_state": {"method": "r²SCAN", "program": "dft", "energy_above_hull_meV_per_atom": 60, "magnetic_order": "ferromagnetic", "kind_of_order_is_decided_in_this_method": false}, "notes_on_the_results": {"notes": ["The conductivity isn't settled, since in 2 of the first 2 pairs of displaced supercells the electrons settled with other magnetic moments than the crystal's at rest. The supercells have other k-points and another smearing than the ground state, which can change a metal's moments too.", "The remaining notes are on the crystal's structure and ground state.", "The magnetic order is undecided, since the lowest states are too close to rank with confidence.", "The ground state's Fermi level lies about 0.6 eV below a gap of about 1.1 eV, with 1 hole between them for every 12 atoms.", "Spin–orbit coupling takes the ground state's largest spin moment from 0.27 to 0.12 μB."]}, "run_times": {"this_calculation": ["Drawing of randomly displaced supercells: 2 s on 4 vCPUs (AMD EPYC).", "r²SCAN single point, 4 runs (spin-polarised): from 81 s to 3.0 min (both of those: 36 atoms, 36 k-points) on 16 vCPUs (AMD EPYC), summing to 7.4 min.", "Together these used 2.0 vCPU-hours."]}}